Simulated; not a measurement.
{"formula": "FeNiCu2", "space_group": "Pmm2", "property": "band gap", "method": {"name": "HSE06, without phonons or spin–orbit coupling", "program": "dft", "known_error": "In our tests HSE06 closed several narrow gaps, of up to 0.3 eV, and an optical one of 0.75 eV. A zero can also be false where the real crystal has a lower symmetry."}, "notes": ["The remaining notes are on the crystal's structure and ground state.", "r²SCAN puts the magnetic metals Cr, Fe and Co too low in energy beside many of their compounds, so one that has been made can seem unstable, most of all where that element is among its competing phases.", "r²SCAN can give a metal moments that are too large, or that the real one lacks, and can choose the wrong order."], "caution": "The crystal's structure or ground state is in some doubt; see the notes after the results.", "values": {"band_gap_eV": 0.0}, "structure": {"cell": {"a": 2.523, "b": 3.537, "c": 5.092}, "sites": [["Fe", "1a", 0, 0, 0], ["Ni", "1d", 0.5, 0.5, 0.2342], ["Cu", "1a", 0, 0, 0.4917], ["Cu", "1d", 0.5, 0.5, 0.7351]], "relaxed_in": "r²SCAN", "starting_structure": "a calculated one from the Alexandria database"}, "ground_state": {"method": "r²SCAN", "program": "dft", "energy_above_hull_meV_per_atom": 93, "band_gap_eV": 0.0, "magnetic_order": "antiferromagnetic", "kind_of_order_is_decided_in_this_method": false}, "notes_on_the_results": {"notes": ["The remaining notes are on the crystal's structure and ground state.", "The magnetic order is undecided, since the lowest states are too close to rank with confidence."]}, "run_times": {"this_property": ["HSE06 single point with band energies (8 atoms, 216 k-points, bands at 12 k-points, spin-polarised): 79 s on 16 vCPUs (Intel Xeon).", "HSE06 single point (8 atoms, 216 k-points, spin-polarised): 65 s on 16 vCPUs (Intel Xeon).", "Together these used 38 vCPU-minutes."]}}